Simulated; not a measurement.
{"material": "amorphous SiO₂/largely crystalline HfO₂ with an oxide layer of 75% Ba and 25% V", "family": "dipole layers between amorphous silica and largely crystalline hafnia", "design": {"dopant": "V", "codopant": "Ba", "share": 75}, "added_cations_1e14_per_cm2": {"Ba": 5.44, "V": 1.81}, "method": "Learned potentials made this structure. NEP89 quenched the two films, and PET-MAD relaxed them, and then, with every mass set to 25 u, melted the middle of the stack at 5000 K, held it at 3200 K for 4.5 ps, cooled it to 1400 K in 9 ps and then to 100 K, and relaxed it. r²SCAN at 500 eV (PAW, Γ point, dipole correction) then relaxed it for up to 12 steps, towards 0.12 eV/Å. Atoms tagged 0 stayed where the potentials put them, and those tagged 2 moved as one body. The undoped stacks' and crystalline oxides' values were calculated beforehand in the DFT code, with the same PAW files. A threshold shift is the vacuum step of a blank, which is the same stack with a layer of HfO₂, less this stack's.", "check_against_measurements": "This method missed its check: for six elements, differences between mean shifts were 0.32 V off, where 0.25 was allowed and predicting no change gives 0.44. That supports a large change's direction, and not its size. The other quantities are unchecked. No measured shift was compared for Ba. No measured shift was compared for V.", "limits": "There is no silicon channel, gate metal or fixed charge, and the layer was put at the interface by hand. The potentials have no explicit long-range electrostatics. PET-MAD's energies favour large dipoles more than r²SCAN's do, so it probably exaggerates differences between layers. The slab's free faces can set its gap. The melt's height is fixed by an assumed volume for each oxide, which the added thickness mostly repeats.", "note": "This is one small glass. Its step scatters from glass to glass by 0.6 to 1.2 V, depending on the layer, so only the mean of many is a prediction. A state's shares are as the DFT code divides it among the atoms, and another division would give other shares.", "zero_of_the_shifts": "The blank only adds HfO₂ to HfO₂, which should shift nothing, yet its vacuum step lies 0.26 ± 0.05 V from that of the stack with no layer, for an unknown cause. So the zero of these shifts is unsure by about that much, and those from the blank were mostly more negative than the measured ones.", "threshold_shift_of_all_cells_V": {"mean": -1.229, "standard_error": 0.091, "cells": 128, "mean_from_the_stack_with_no_layer": -0.965}, "r2SCAN": {"vacuum_step_hafnia_less_silica_eV": -1.308, "slab_gap_eV": 2.632, "highest_filled_state_shares": {"O": 0.94, "Si": 0.05, "Hf": 0.0, "Ba": 0.01, "V": 0.0}, "lowest_empty_state_shares": {"O": 0.28, "Si": 0.0, "Hf": 0.04, "Ba": 0.01, "V": 0.66}, "threshold_shift_V": 0.761, "largest_force_left_eV_per_angstrom": 0.088, "dopants": {"Ba": {"effective_coordination_number": 5.59, "oxygen_bond_angstrom": 2.739, "share_of_its_oxygens_on_Si": 0.64, "share_of_its_oxygens_on_Hf": 0.32}, "V": {"effective_coordination_number": 3.75, "oxygen_bond_angstrom": 1.703, "share_of_its_oxygens_on_Si": 0.0, "share_of_its_oxygens_on_Hf": 0.5}}, "Si_O_Si_bridges": 41, "oxygens_on_one_Si": 14, "O_O_bonds": 0}, "structure_from_the_learned_potentials": {"cell_angstrom": [10.5, 10.5, 30.0], "elements": "O O Si Si O O O O O Si O O O Si Si Si O O Si O Si O O Si O Si O Si O O O O O O O Si Si O Si O Si Si Si O O O Si Si O Si O O O O Si O O Si O O O O O O Si O O O O O Si O Hf O O O O Hf Hf Hf O O O O O Hf O Hf O Hf O O O O Hf Hf O O Hf O O O Hf Hf Hf O O O O Hf O O Hf O O Hf Hf O O O O O O O O Hf O Hf O O O O Hf O O O Hf Hf O Hf O O Hf O Ba Ba O V O Ba O Ba V O O O O O O O Ba O Ba", "tags": "0101110001010011111010110011101101100000001000010100000110111011010100112212122211112121211122221212111212221122211211221221111211121221222112121111111111111111111", "positions_angstrom": [[4.548, 9.423, 6.383], [9.815, 3.438, 9.499], [1.286, 8.733, 8.992], [0.647, 2.526, 9.861], [3.676, 2.593, 18.01], [4.058, 2.559, 10.99], [8.358, 1.677, 8.553], [8.595, 7.397, 7.846], [8.01, 4.345, 7.658], [4.558, 6.322, 10.368], [7.079, 8.586, 5.893], [0.31, 1.456, 11.043], [4.397, 6.359, 8.77], [4.321, 5.8, 7.273], [4.724, 9.242, 10.935], [3.144, 9.764, 13.356], [8.847, 8.746, 10.137], [9.586, 8.192, 15.127], [7.581, 6.029, 11.409], [0.946, 1.65, 8.535], [9.315, 7.399, 9.31], [2.76, 8.645, 8.304], [6.06, 1.496, 9.83], [5.222, 2.383, 17.478], [8.089, 6.135, 5.667], [7.242, 4.876, 6.313], [4.052, 10.472, 10.076], [4.393, 1.539, 9.81], [4.6, 9.612, 12.521], [6.336, 0.711, 5.411], [6.247, 9.006, 10.443], [3.632, 5.196, 11.025], [6.229, 2.314, 7.45], [4.012, 7.789, 10.811], [3.554, 10.362, 14.786], [0.662, 1.818, 6.924], [0.393, 9.435, 6.317], [3.767, 2.085, 8.385], [6.037, 2.273, 5.853], [2.039, 2.406, 6.348], [8.977, 3.139, 8.122], [6.831, 1.205, 8.451], [0.914, 10.491, 11.654], [0.237, 0.528, 6.018], [6.647, 10.227, 7.83], [4.456, 2.57, 5.712], [3.451, 2.866, 6.967], [7.659, 8.951, 11.287], [1.895, 8.942, 5.875], [2.982, 3.75, 11.409], [9.952, 2.892, 6.839], [6.951, 3.549, 5.341], [3.434, 4.455, 7.249], [9.718, 8.455, 5.724], [8.378, 7.651, 6.259], [7.168, 7.053, 15.362], [1.778, 3.553, 10.292], [3.227, 8.516, 6.73], [7.594, 10.199, 12.262], [2.54, 3.648, 12.897], [10.329, 9.8, 12.534], [3.613, 6.975, 6.403], [7.826, 4.802, 12.384], [6.11, 6.015, 10.707], [6.135, 9.835, 6.332], [8.772, 6.16, 10.226], [0.512, 7.299, 9.168], [7.703, 7.524, 12.137], [0.296, 9.447, 7.93], [5.799, 5.492, 6.707], [8.654, 7.194, 15.966], [1.355, 9.556, 10.361], [1.428, 0.24, 23.129], [5.263, 8.994, 22.65], [9.215, 7.16, 20.599], [0.06, 0.243, 24.602], [1.235, 7.167, 20.99], [9.265, 1.989, 24.23], [1.427, 7.24, 23.128], [9.265, 8.988, 24.232], [3.922, 7.463, 20.337], [9.041, 5.173, 18.797], [3.84, 0.132, 20.567], [2.278, 8.448, 13.503], [5.308, 7.242, 24.608], [10.301, 4.506, 17.335], [8.12, 0.239, 24.658], [5.043, 5.499, 20.474], [2.54, 1.99, 22.846], [10.281, 5.451, 20.576], [3.854, 3.506, 20.588], [3.632, 5.406, 18.997], [0.061, 7.242, 24.603], [8.12, 3.74, 24.656], [4.012, 8.988, 24.233], [6.677, 7.24, 23.134], [6.564, 5.699, 19.203], [0.013, 5.495, 22.645], [10.31, 2.184, 20.479], [7.788, 1.99, 22.846], [8.804, 9.442, 19.672], [9.111, 3.826, 20.905], [7.615, 3.803, 19.312], [1.428, 3.74, 23.129], [5.109, 9.06, 20.6], [8.119, 7.239, 24.659], [5.308, 0.241, 24.607], [7.789, 5.491, 22.845], [6.28, 3.582, 17.798], [4.883, 1.773, 20.599], [7.791, 8.989, 22.846], [5.309, 3.741, 24.608], [4.012, 5.489, 24.234], [1.036, 5.516, 18.931], [8.192, 1.79, 14.562], [4.013, 1.988, 24.235], [7.485, 0.187, 18.898], [6.374, 7.324, 21.066], [0.013, 8.994, 22.646], [5.262, 5.494, 22.651], [4.116, 5.079, 15.469], [0.06, 3.741, 24.601], [2.867, 3.74, 24.656], [8.495, 1.858, 19.47], [0.579, 2.849, 18.712], [0.051, 8.932, 20.47], [6.353, 3.703, 20.896], [6.677, 0.239, 23.135], [6.465, 0.278, 20.969], [1.225, 3.744, 20.976], [8.534, 7.653, 17.539], [2.868, 0.239, 24.657], [2.357, 7.114, 19.109], [0.013, 1.994, 22.644], [2.541, 8.99, 22.842], [0.664, 0.333, 20.892], [9.264, 5.489, 24.231], [6.676, 3.74, 23.134], [5.261, 1.995, 22.65], [2.448, 3.76, 19.088], [1.691, 6.133, 14.831], [2.867, 7.239, 24.656], [7.709, 7.406, 19.285], [2.54, 5.49, 22.844], [1.258, 9.129, 15.979], [6.501, 9.691, 14.656], [5.316, 1.986, 15.956], [2.692, 5.722, 16.035], [8.053, 0.361, 16.964], [2.841, 2.356, 14.95], [0.073, 1.152, 15.785], [6.71, 4.546, 15.127], [8.987, 1.559, 16.024], [9.426, 5.698, 16.026], [5.736, 1.341, 18.713], [1.194, 8.729, 18.857], [1.8, 4.331, 16.828], [6.289, 8.943, 18.939], [2.287, 0.393, 12.464], [8.933, 3.108, 16.874], [8.317, 2.08, 11.953], [2.742, 7.163, 17.106], [0.185, 7.269, 12.894]]}, "structure_after_r2SCAN": {"cell_angstrom": [10.5, 10.5, 30.0], "elements": "O O Si Si O O O O O Si O O O Si Si Si O O Si O Si O O Si O Si O Si O O O O O O O Si Si O Si O Si Si Si O O O Si Si O Si O O O O Si O O Si O O O O O O Si O O O O O Si O Hf O O O O Hf Hf Hf O O O O O Hf O Hf O Hf O O O O Hf Hf O O Hf O O O Hf Hf Hf O O O O Hf O O Hf O O Hf Hf O O O O O O O O Hf O Hf O O O O Hf O O O Hf Hf O Hf O O Hf O Ba Ba O V O Ba O Ba V O O O O O O O Ba O Ba", "tags": "0101110001010011111010110011101101100000001000010100000110111011010100112212122211112121211122221212111212221122211211221221111211121221222112121111111111111111111", "positions_angstrom": [[4.548, 9.423, 6.383], [9.827, 3.466, 9.479], [1.286, 8.733, 8.992], [0.703, 2.62, 9.798], [3.782, 2.856, 17.874], [4.023, 2.566, 10.974], [8.358, 1.677, 8.553], [8.595, 7.397, 7.846], [8.01, 4.345, 7.658], [4.594, 6.334, 10.36], [7.079, 8.586, 5.893], [0.462, 1.583, 11.015], [4.397, 6.359, 8.77], [4.321, 5.8, 7.273], [4.749, 9.252, 10.923], [3.219, 9.895, 13.341], [8.867, 8.734, 10.155], [9.698, 8.429, 15.018], [7.61, 6.011, 11.373], [0.946, 1.65, 8.535], [9.32, 7.394, 9.306], [2.76, 8.645, 8.304], [6.06, 1.51, 9.828], [5.327, 2.645, 17.345], [8.089, 6.135, 5.667], [7.242, 4.876, 6.313], [4.067, 10.471, 10.057], [4.396, 1.544, 9.804], [4.648, 9.649, 12.503], [6.336, 0.711, 5.411], [6.268, 9.006, 10.425], [3.703, 5.209, 11.06], [6.229, 2.314, 7.45], [4.043, 7.795, 10.821], [3.651, 10.57, 14.729], [0.662, 1.818, 6.924], [0.393, 9.435, 6.317], [3.767, 2.085, 8.385], [6.037, 2.273, 5.853], [2.039, 2.406, 6.348], [8.977, 3.139, 8.122], [6.831, 1.205, 8.451], [0.996, 10.606, 11.613], [0.237, 0.528, 6.018], [6.647, 10.227, 7.83], [4.456, 2.57, 5.712], [3.451, 2.866, 6.967], [7.659, 8.929, 11.294], [1.895, 8.942, 5.875], [2.96, 3.791, 11.327], [9.952, 2.892, 6.839], [6.951, 3.549, 5.341], [3.434, 4.455, 7.249], [9.718, 8.455, 5.724], [8.378, 7.651, 6.259], [7.249, 7.324, 15.268], [1.844, 3.678, 10.112], [3.227, 8.516, 6.73], [7.602, 10.17, 12.275], [2.371, 3.664, 12.761], [10.356, 10.048, 12.519], [3.613, 6.975, 6.403], [7.828, 4.783, 12.352], [6.149, 6.021, 10.656], [6.135, 9.835, 6.332], [8.792, 6.138, 10.197], [0.512, 7.299, 9.168], [7.726, 7.494, 12.115], [0.296, 9.447, 7.93], [5.799, 5.492, 6.707], [8.741, 7.451, 15.845], [1.354, 9.563, 10.368], [1.522, 0.551, 22.975], [5.356, 9.306, 22.496], [9.331, 7.457, 20.461], [0.153, 0.555, 24.448], [1.356, 7.461, 20.823], [9.358, 2.301, 24.075], [1.521, 7.551, 22.974], [9.358, 9.3, 24.078], [4.031, 7.779, 20.131], [9.169, 5.45, 18.646], [3.947, 0.449, 20.423], [2.31, 8.622, 13.568], [5.402, 7.554, 24.454], [10.408, 4.778, 17.186], [8.213, 0.551, 24.504], [5.152, 5.812, 20.315], [2.633, 2.301, 22.692], [10.393, 5.749, 20.422], [3.939, 3.8, 20.446], [3.743, 5.695, 18.848], [0.154, 7.554, 24.449], [8.213, 4.052, 24.502], [4.106, 9.3, 24.079], [6.77, 7.552, 22.98], [6.686, 5.999, 19.07], [0.106, 5.807, 22.491], [10.409, 2.488, 20.331], [7.881, 2.302, 22.692], [8.92, 9.726, 19.539], [9.207, 4.137, 20.766], [7.728, 4.11, 19.164], [1.521, 4.052, 22.974], [5.196, 9.373, 20.448], [8.213, 7.55, 24.505], [5.402, 0.553, 24.453], [7.882, 5.802, 22.691], [6.365, 3.857, 17.672], [4.988, 2.09, 20.446], [7.884, 9.301, 22.692], [5.402, 4.053, 24.454], [4.105, 5.801, 24.08], [1.141, 5.807, 18.763], [8.243, 2.014, 14.496], [4.106, 2.3, 24.081], [7.595, 0.486, 18.807], [6.465, 7.633, 20.916], [0.107, 9.306, 22.492], [5.355, 5.806, 22.497], [4.216, 5.269, 15.306], [0.153, 4.053, 24.447], [2.961, 4.052, 24.502], [8.599, 2.155, 19.359], [0.685, 3.124, 18.57], [0.173, 9.228, 20.318], [6.449, 4.005, 20.742], [6.771, 0.55, 22.981], [6.572, 0.582, 20.825], [1.32, 4.058, 20.822], [8.651, 7.91, 17.419], [2.961, 0.551, 24.503], [2.456, 7.396, 18.915], [0.106, 2.306, 22.49], [2.635, 9.302, 22.688], [0.772, 0.634, 20.743], [9.358, 5.801, 24.076], [6.77, 4.052, 22.98], [5.355, 2.307, 22.496], [2.557, 4.052, 18.932], [1.761, 6.186, 14.604], [2.96, 7.551, 24.502], [7.818, 7.722, 19.162], [2.633, 5.802, 22.69], [1.281, 9.478, 15.942], [6.493, 9.926, 14.676], [5.422, 2.209, 15.833], [2.784, 5.936, 15.831], [8.202, 0.619, 16.882], [2.903, 2.559, 14.872], [0.178, 1.475, 15.665], [6.842, 4.788, 14.97], [9.079, 1.834, 15.934], [9.503, 5.948, 15.885], [5.837, 1.604, 18.566], [1.295, 9.018, 18.69], [1.924, 4.58, 16.714], [6.396, 9.252, 18.799], [2.387, 0.476, 12.388], [9.01, 3.386, 16.764], [8.484, 2.009, 11.934], [2.776, 7.39, 16.899], [0.218, 7.476, 12.823]]}, "run_times": ["melt and quench of 2 cells with the learned potential PET-MAD, 64 runs (163 atoms): 2,195 to 5,053 s each on 4 vCPUs (AMD EPYC, Intel Xeon).", "r²SCAN relaxation, 128 runs (163 atoms): 127 to 901 s each on 16 vCPUs (AMD EPYC, Intel Xeon).", "HSE06 single point, 4 runs (163 atoms): 440 to 866 s each on 16 vCPUs (AMD EPYC, Intel Xeon)."]}